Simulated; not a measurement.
{"formula": "NaTaN2", "space_group": "R-3m", "property": "refractive index and optical absorption", "method": {"name": "r²SCAN by independent particles, moved to HSE06's gap, without excitons, local fields, phonons or spin–orbit coupling", "program": "dft", "known_error": "In our tests on 54 crystals with direct gaps over 1.2 eV, it missed the refractive index measured below the gap by 3% on average, while Abbe numbers were about a quarter too high, and absorption near the edge was often only half the measured."}, "notes": ["The onsets share the error of HSE06's gap. In our tests on 150 semiconductors to which it gave 1 to 4 eV, HSE06 missed the measured gap by 0.3 eV on average, and was up to about 1 eV too narrow in ionic ones.", "The remaining notes are on the crystal's structure and ground state.", "The gap in r²SCAN is typically 20 to 30% too narrow, by our tests."], "caution": "Some of these results are doubtful; see the notes after them.", "structure": {"cell": {"a": 3.121, "c": 16.905}, "sites": [["Na", "3a", 0, 0, 0], ["Ta", "3b", 0, 0, 0.5], ["N", "6c", 0, 0, 0.231]], "relaxed_in": "r²SCAN", "starting_structure": "a calculated one from the Materials Project"}, "values": {"refractive_index_at_long_wavelengths": 2.71, "electronic_permittivity": 7.34, "refractive_index_at_589_nm": 2.96, "refractive_index_at_589_nm_by_polarisation": {"across c": 3.2, "along c": 2.43}, "birefringence_at_long_wavelengths": 0.592, "birefringence_at_589_nm": 0.763, "abbe_number": null, "onset_of_direct_absorption_at_1_per_μm_eV": 2.92, "onset_above_band_gap_eV": 0.67, "onset_of_direct_absorption_at_10_per_μm_eV": 2.97, "direct_absorption_at_589_nm_per_μm": 0, "efficiency_of_an_ideal_solar_cell_0.5_μm_thick_by_direct_absorption_percent": 4.1}, "ground_state": {"method": "r²SCAN", "program": "dft", "energy_above_hull_meV_per_atom": 0, "magnetic_order": "none"}, "notes_on_the_results": {"notes": ["Every transition is moved up by 0.71 eV, which makes the least direct gap 2.92 eV, as in HSE06. The band gap in HSE06 is 2.25 eV, and without phonons nothing is absorbed between the two.", "The transition across r²SCAN's least direct gap, at Γ, is allowed: its Kane energy 2|p|²/m is 3.87 eV, as a mean over polarisations (5.8 across c and 0.06 along c). Several states lie at each end, and the Kane energy is summed over those at one end.", "Some polarisation reaches 1 per μm at 2.92 eV, and at 3.21 eV all of them do, a spread of 0.29 eV. By axis, it is first reached at 2.92 eV across c and 3.21 eV along c.", "Up to 10 eV, the mean ε₂, smoothed, has peaks of 14 at 4.1 eV, 6.3 at 5.7 eV, 7.1 at 6.5 eV and 7.0 at 8.3 eV.", "The mean index rises by 0.2734 from 656 to 486 nm, for an Abbe number of 7.2, which doesn't count, since with phonons the crystal would absorb some of that light across its indirect gap.", "Sunlight (AM1.5G) offers 9.7 mA/cm² above the band gap of 2.25 eV, of which a film 500 nm thick on a mirror, with no reflection at its front, absorbs 2.3 by direct transitions. With only the radiative loss of a perfect absorber with that gap, a film's efficiency would be 4.1%. With so indirect a gap a real film also absorbs with a phonon's help, as silicon does, and could be far more efficient.", "Spin–orbit coupling, which is left out, narrows the least direct gap by 0.11 eV, and may move the onsets by as much.", "The remaining notes are on the crystal's structure and ground state.", "Learned potentials relaxed some other structures of this formula and put them higher, and DFT didn't calculate them, so one may still be lower."]}, "run_times": {"this_property": ["HSE06 single point with band energies (4 atoms, 256 k-points, bands at 3 k-points): 9 s on 16 vCPUs (AMD EPYC).", "r²SCAN single point with independent-particle optics, 2 runs (4 atoms, 432 k-points): 3 s (1 k-point for the optics, 12 empty bands) and 22 s (17 empty bands) on 4 vCPUs (AMD EPYC).", "Together these used 4.1 vCPU-minutes."]}}